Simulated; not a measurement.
{"material": "Sr₀.₅Ca₀.₅Hf₀.₅Sn₀.₅O₃/CaSnO₃ on Sr₀.₅Ca₀.₅Hf₀.₅Sn₀.₅O₃(001)", "family": "junctions of perovskite oxides", "design": {"substrate": "Sr0.5Ca0.5Hf0.5Sn0.5O3", "face": "001", "first": "Sr0.5Ca0.5Hf0.5Sn0.5O3", "second": "CaSnO3"}, "junction": "Sr₀.₅Ca₀.₅Hf₀.₅Sn₀.₅O₃/CaSnO₃ on Sr₀.₅Ca₀.₅Hf₀.₅Sn₀.₅O₃(001)", "structure": "perovskite", "substrate": "Sr₀.₅Ca₀.₅Hf₀.₅Sn₀.₅O₃", "face": "(001)", "method": {"program": "dft", "version": "0.2.0 for most permittivities and relaxations of superlattices", "settings": "PAW at 520 eV. Each layer is relaxed in r²SCAN as a strained bulk crystal. Its band edges are those of a dielectric-dependent hybrid, which is PBE0 with its share of exact exchange set once to the inverse of the layer's electronic permittivity in r²SCAN. r²SCAN adds the shifts from a finer k-mesh and from spin–orbit coupling. The potentials at the atoms of an r²SCAN superlattice line up the two layers, whose middles are held while the interfaces relax, and the barriers are the mean of its two interfaces'."}, "check_against_measurements": {"summary": "The barrier for holes was compared with five measured junctions (Schafranek et al., 2011; Treske et al., 2015; Baniecki et al., 2017; Kim et al., 2019; Hoffmann et al., 2026), which are too few for a verdict. Two of the five are photoemission values that their authors think 0.3 and 0.4 eV too small, and two more junctions were left out since laboratories disagree. Its mean error was 0.58 eV in a value, more than the measured values' mean size of 0.34 eV, and 0.43 eV in a change between two junctions, which beats predicting no change (0.73 eV) only through one of the five. Two barriers calculated as 1.1 eV were measured as 0.16 and 0.30 eV, and one calculated as −0.54 eV as 0.15 eV. HSE06, which hadn't been chosen beforehand, did better on the same five, with 0.37 eV in a value and 0.16 eV in a change. The barrier for electrons did worse than predicting no change, with a mean error of 1.2 eV on six junctions, whose values were derived from valence offsets and gaps, or from tunnelling fits that their authors call underestimates (Kim et al., 2017 and 2019; Cho et al., 2021). Alloys and the gaps are unchecked.", "properties": {"barrier for holes": {"bar": "missed, with too few cases, an error in a change of 0.43 eV, against a bar of 0.35 and 0.73 for predicting no change, and an error in a value of 0.58 eV, against a bar of 0.17", "least_change_taken_as_resolved": "0.75 eV"}}, "failed": {"barrier for electrons": "an error in a change of 0.83 eV, against a bar of 0.13 and 0.27 for predicting no change"}}, "warnings": "An alloy is one small ordered cell, the interfaces are undoped, and the atoms don't vibrate. Whether a layer could be grown, or would relax its strain, separate or take another structure, is untested. Each bulk layer keeps a centre of inversion, so a ferroelectric is calculated unpolarised. The superlattice's free planes can polarise. In five junctions with a titanate, barring their moves in the plane changed the r²SCAN line-up by up to 0.05 eV. Relaxed in the DFT code's r²SCAN, eleven alloys' lattice constants lay from 0.1% below to 0.8% above the interpolated ones, so an alloy's strains can be out by that much. Two B cations in equal amounts are in rock-salt order, whose gap may be far from a random alloy's. The layers share an AO plane at one interface and a BO₂ plane at the other, and the barriers are the mean of the two. Those planes leave no charge even where the cations' valences differ, so any electron gas is left out.", "definitions": "The barrier for electrons is the second layer's conduction edge less the first's, and that for holes is the first's valence edge less the second's. Of the four methods, the last is the result, and the only one that the check against measurements speaks of. The substrate only sets the lattice in the plane. Strain is positive under tension, against a lattice that in an alloy is interpolated linearly between calculated ones.", "barriers_from_the_first_layer_into_the_second_eV": {"r²SCAN": {"electrons": -1.998, "holes": 0.044}, "HSE06": {"electrons": -2.088, "holes": 0.041}, "dielectric-dependent hybrid": {"electrons": -2.118, "holes": 0.021}, "that hybrid with spin–orbit coupling": {"electrons": -2.117, "holes": 0.02}}, "calculated_alignment": "between straddling and staggered, as one barrier is under 0.1 eV", "layers": [{"material": "Sr₀.₅Ca₀.₅Hf₀.₅Sn₀.₅O₃", "is_an_ordered_model_of_an_alloy": true, "strains_along_the_cell_vectors_in_the_plane_percent": [0.0, 0.0], "principal_strains_in_the_plane_percent": [0.0, 0.0], "strain_along_the_growth_percent": 0.19, "mean_bonds_A": {"Hf–O": 2.076, "Sn–O": 2.064}, "mean_B_O_B_angles_degrees": {"in the plane": 152.7, "across the plane": 152.6}, "electronic_permittivity_r2scan": 3.94, "share_of_exact_exchange": 0.254, "orbitals_of_the_edges_r2scan": {"valence": {"O 2p": 0.986}, "conduction": {"O 2s": 0.282, "O 2p": 0.121, "Hf 5s": 0.006, "Hf 6s": 0.101, "Hf 5d": 0.015, "Sn 5s": 0.211, "Sr 4s": 0.007, "Sr 5s": 0.125, "Ca 4s": 0.128}}, "gap_eV": {"r²SCAN": 5.02, "HSE06": 6.002, "dielectric-dependent hybrid": 6.784, "that hybrid with spin–orbit coupling": 6.787}, "structure_before_relaxing_A": {"symbols": ["O", "O", "O", "O", "O", "O", "O", "O", "O", "O", "O", "O", "Hf", "Sn", "Sn", "Hf", "Sr", "Ca", "Sr", "Ca"], "cell": [[5.684, 0.0, 0.0], [0.0, 5.684, 0.0], [0.0, 0.0, 8.039]], "positions": [[1.2789, 1.5631, -0.20096], [4.1209, 1.2789, 0.20096], [1.5631, 4.4051, -0.20096], [4.4051, 4.1209, 0.20096], [0.284222, 0.0, 2.00975], [2.557778, 2.842, 2.00975], [1.2789, 1.5631, 4.22046], [4.1209, 1.2789, 3.81854], [1.5631, 4.4051, 4.22046], [4.4051, 4.1209, 3.81854], [-0.284222, 0.0, 6.02925], [3.126222, 2.842, 6.02925], [0.0, 0.0, 0.0], [2.842, 2.842, 0.0], [0.0, 0.0, 4.0195], [2.842, 2.842, 4.0195], [2.842, 0.0, 2.00975], [0.0, 2.842, 2.00975], [2.842, 0.0, 6.02925], [0.0, 2.842, 6.02925]]}, "structure_after_relaxing_A": {"symbols": ["O", "O", "O", "O", "O", "O", "O", "O", "O", "O", "O", "O", "Hf", "Sn", "Sn", "Hf", "Sr", "Ca", "Sr", "Ca"], "cell": [[5.684, 0.0, 0.0], [0.0, 5.684, 0.0], [-0.004672, -5e-05, 8.054061]], "positions": [[1.163738, 1.681309, 7.640975], [4.015658, 1.186597, 0.25968], [1.66367, 4.497353, 7.79438], [4.51559, 4.002642, 0.413086], [0.40192, 0.245481, 2.020299], [2.33164, 2.864673, 2.006994], [1.154635, 1.675717, 4.430733], [4.027135, 1.180217, 3.757677], [1.652192, 4.503733, 4.296384], [4.524693, 4.008233, 3.623328], [5.277408, -0.245531, 6.033761], [3.347688, 2.819277, 6.047067], [0.0, 0.0, -0.0], [2.842, 2.842, -0.0], [-0.002336, -2.5e-05, 4.02703], [2.839664, 2.841975, 4.02703], [2.876161, -0.186836, 2.008225], [-0.031781, 2.634908, 2.022278], [2.803167, 0.186786, 6.045836], [0.027109, 3.049043, 6.031783]]}}, {"material": "CaSnO₃", "is_an_ordered_model_of_an_alloy": false, "strains_along_the_cell_vectors_in_the_plane_percent": [1.63, 1.63], "principal_strains_in_the_plane_percent": [1.63, 1.63], "strain_along_the_growth_percent": -1.17, "mean_bonds_A": {"Sn–O": 2.076}, "mean_B_O_B_angles_degrees": {"in the plane": 148.6, "across the plane": 144.2}, "electronic_permittivity_r2scan": 3.98, "share_of_exact_exchange": 0.251, "orbitals_of_the_edges_r2scan": {"valence": {"O 2p": 0.991, "Sn 4d": 0.006}, "conduction": {"O 2s": 0.236, "O 2p": 0.239, "Sn 5s": 0.381, "Ca 3s": 0.006, "Ca 4s": 0.137}}, "gap_eV": {"r²SCAN": 3.066, "HSE06": 3.955, "dielectric-dependent hybrid": 4.687, "that hybrid with spin–orbit coupling": 4.69}, "structure_before_relaxing_A": {"symbols": ["O", "O", "O", "O", "O", "O", "O", "O", "O", "O", "O", "O", "Sn", "Sn", "Sn", "Sn", "Ca", "Ca", "Ca", "Ca"], "cell": [[5.684, 0.0, 0.0], [0.0, 5.684, 0.0], [0.0, 0.0, 7.832782]], "positions": [[1.2789, 1.5631, -0.195837], [4.1209, 1.2789, 0.195837], [1.5631, 4.4051, -0.195837], [4.4051, 4.1209, 0.195837], [0.284175, 0.0, 1.958195], [2.557825, 2.842, 1.958195], [1.2789, 1.5631, 4.112228], [4.1209, 1.2789, 3.720554], [1.5631, 4.4051, 4.112228], [4.4051, 4.1209, 3.720554], [-0.284175, 0.0, 5.874586], [3.126175, 2.842, 5.874586], [0.0, 0.0, 0.0], [2.842, 2.842, 0.0], [0.0, 0.0, 3.916391], [2.842, 2.842, 3.916391], [2.842, 0.0, 1.958195], [0.0, 2.842, 1.958195], [2.842, 0.0, 5.874586], [0.0, 2.842, 5.874586]]}, "structure_after_relaxing_A": {"symbols": ["O", "O", "O", "O", "O", "O", "O", "O", "O", "O", "O", "O", "Sn", "Sn", "Sn", "Sn", "Ca", "Ca", "Ca", "Ca"], "cell": [[5.684, 0.0, 0.0], [0.0, 5.684, 0.0], [0.0, 0.0, 7.816675]], "positions": [[1.147113, 1.68603, 7.399966], [3.989113, 1.15597, 0.416709], [1.694887, 4.52803, 7.399966], [4.536887, 3.99797, 0.416709], [0.591031, 0.222314, 1.954169], [2.250969, 3.064314, 1.954169], [1.147113, 1.68603, 4.325046], [3.989113, 1.15597, 3.491629], [1.694887, 4.52803, 4.325046], [4.536887, 3.99797, 3.491629], [5.092969, -0.222314, 5.862506], [3.433031, 2.619686, 5.862506], [-0.0, 0.0, -0.0], [2.842, 2.842, -0.0], [0.0, -0.0, 3.908337], [2.842, 2.842, 3.908337], [2.904109, -0.272176, 1.954169], [-0.062109, 2.569824, 1.954169], [2.779891, 0.272176, 5.862506], [0.062109, 3.114176, 5.862506]]}}], "superlattice": {"thicknesses_A": {"CaSnO₃": 21.5, "Sr₀.₅Ca₀.₅Hf₀.₅Sn₀.₅O₃": 26.2}, "atoms_held": [1, 3, 6, 8, 11, 14, 17, 20, 23, 26, 29, 31, 34, 36, 39, 42, 45, 48, 51, 53, 56, 59, 63, 66, 70, 73, 76, 79, 82, 85, 89, 92, 95, 98, 102, 105, 108, 111, 115, 118], "structure_before_relaxing_A": {"symbols": ["O", "O", "O", "O", "O", "O", "O", "O", "O", "O", "O", "O", "O", "O", "O", "O", "O", "O", "O", "O", "O", "O", "O", "O", "O", "O", "O", "O", "O", "O", "O", "O", "O", "Sn", "Sn", "Sn", "Sn", "Sn", "Sn", "Sn", "Sn", "Sn", "Sn", "Sn", "Ca", "Ca", "Ca", "Ca", "Ca", "Ca", "Ca", "Ca", "Ca", "Ca", "Ca", "O", "O", "O", "O", "O", "O", "O", "O", "O", "O", "O", "O", "O", "O", "O", "O", "O", "O", "O", "O", "O", "O", "O", "O", "O", "O", "O", "O", "O", "O", "O", "O", "O", "O", "O", "O", "O", "O", "O", "Hf", "Hf", "Hf", "Sn", "Sn", "Sn", "Sn", "Sn", "Sn", "Sn", "Hf", "Hf", "Hf", "Sr", "Sr", "Sr", "Ca", "Ca", "Ca", "Sr", "Sr", "Sr", "Sr", "Ca", "Ca", "Ca"], "cell": [[5.684, 0.0, 0.0], [0.0, 5.684, 0.0], [-0.015184, -0.000163, 47.671554]], "positions": [[1.131929, 1.685867, 47.254846], [1.147113, 1.68603, 7.399966], [1.147113, 1.68603, 15.216641], [3.989113, 1.15597, 8.233384], [3.989113, 1.15597, 16.050059], [1.679703, 4.527868, 47.254846], [1.694887, 4.52803, 7.399966], [1.694887, 4.52803, 15.216641], [4.536887, 3.99797, 8.233384], [4.536887, 3.99797, 16.050059], [0.591031, 0.222314, 1.954169], [0.591031, 0.222314, 9.770844], [0.591031, 0.222314, 17.587519], [2.250969, 3.064314, 1.954169], [2.250969, 3.064314, 9.770844], [2.250969, 3.064314, 17.587519], [1.147113, 1.68603, 4.325046], [1.147113, 1.68603, 12.141721], [1.147113, 1.68603, 19.958396], [3.989113, 1.15597, 3.491629], [3.989113, 1.15597, 11.308304], [3.989113, 1.15597, 19.124979], [1.694887, 4.52803, 4.325046], [1.694887, 4.52803, 12.141721], [1.694887, 4.52803, 19.958396], [4.536887, 3.99797, 3.491629], [4.536887, 3.99797, 11.308304], [4.536887, 3.99797, 19.124979], [5.092969, 5.461686, 5.862506], [5.092969, 5.461686, 13.679181], [3.433031, 2.619686, 5.862506], [3.433031, 2.619686, 13.679181], [3.433031, 2.619686, 21.495856], [0.0, 0.0, 0.0], [0.0, 0.0, 7.816675], [0.0, 0.0, 15.63335], [2.842, 2.842, 7.816675], [2.842, 2.842, 15.63335], [0.0, 0.0, 3.908337], [0.0, 0.0, 11.725012], [0.0, 0.0, 19.541687], [2.842, 2.842, 3.908337], [2.842, 2.842, 11.725012], [2.842, 2.842, 19.541687], [2.904109, 5.411824, 1.954169], [2.904109, 5.411824, 9.770844], [2.904109, 5.411824, 17.587519], [5.621891, 2.569824, 1.954169], [5.621891, 2.569824, 9.770844], [5.621891, 2.569824, 17.587519], [2.779891, 0.272176, 5.862506], [2.779891, 0.272176, 13.679181], [0.062109, 3.114176, 5.862506], [0.062109, 3.114176, 13.679181], [0.062109, 3.114176, 21.495856], [1.167242, 1.681346, 23.096286], [1.16257, 1.681296, 31.150347], [1.157898, 1.681246, 39.204408], [4.01449, 1.186584, 23.769052], [4.009818, 1.186534, 31.823113], [4.005146, 1.186484, 39.877174], [4.015658, 1.186597, 0.25968], [1.667174, 4.49739, 23.249691], [1.662502, 4.49734, 31.303752], [1.65783, 4.49729, 39.357813], [4.514422, 4.002629, 23.922458], [4.50975, 4.002579, 31.976519], [4.505078, 4.002529, 40.03058], [4.51559, 4.002642, 0.413086], [0.400752, 0.245468, 25.529671], [0.39608, 0.245418, 33.583732], [0.391408, 0.245368, 41.637793], [2.330472, 2.86466, 25.516366], [2.3258, 2.86461, 33.570427], [2.321128, 2.86456, 41.624488], [1.153467, 1.675704, 27.940105], [1.148795, 1.675654, 35.994166], [1.144123, 1.675604, 44.048227], [4.025967, 1.180204, 27.267049], [4.021295, 1.180154, 35.32111], [4.016623, 1.180104, 43.375171], [1.651024, 4.50372, 27.805756], [1.646352, 4.50367, 35.859817], [1.64168, 4.50362, 43.913878], [4.523525, 4.00822, 27.1327], [4.518853, 4.00817, 35.186761], [4.514181, 4.00812, 43.240822], [5.280912, 5.438506, 21.489072], [5.27624, 5.438456, 29.543133], [5.271568, 5.438406, 37.597194], [5.266896, 5.438356, 45.651255], [3.34652, 2.819264, 29.556439], [3.341848, 2.819214, 37.6105], [3.337176, 2.819164, 45.664561], [-0.001168, -1.3e-05, 23.509372], [-0.00584, -6.3e-05, 31.563433], [-0.010512, -0.000113, 39.617494], [2.840832, 2.841987, 23.509372], [2.83616, 2.841937, 31.563433], [2.831488, 2.841887, 39.617494], [2.842, 2.842, 0.0], [-0.003504, -3.8e-05, 27.536402], [-0.008176, -8.8e-05, 35.590463], [-0.012848, -0.000138, 43.644524], [2.838496, 2.841962, 27.536402], [2.833824, 2.841912, 35.590463], [2.829152, 2.841862, 43.644524], [2.874993, 5.497151, 25.517597], [2.870321, 5.497101, 33.571658], [2.865649, 5.497051, 41.625719], [5.651051, 2.634895, 25.53165], [5.646379, 2.634845, 33.585711], [5.641707, 2.634795, 41.639772], [2.806671, 0.186823, 21.501147], [2.801999, 0.186773, 29.555208], [2.797327, 0.186723, 37.609269], [2.792655, 0.186673, 45.66333], [0.025941, 3.04903, 29.541155], [0.021269, 3.04898, 37.595216], [0.016597, 3.04893, 45.649277]]}, "structure_after_relaxing_A": {"symbols": ["O", "O", "O", "O", "O", "O", "O", "O", "O", "O", "O", "O", "O", "O", "O", "O", "O", "O", "O", "O", "O", "O", "O", "O", "O", "O", "O", "O", "O", "O", "O", "O", "O", "Sn", "Sn", "Sn", "Sn", "Sn", "Sn", "Sn", "Sn", "Sn", "Sn", "Sn", "Ca", "Ca", "Ca", "Ca", "Ca", "Ca", "Ca", "Ca", "Ca", "Ca", "Ca", "O", "O", "O", "O", "O", "O", "O", "O", "O", "O", "O", "O", "O", "O", "O", "O", "O", "O", "O", "O", "O", "O", "O", "O", "O", "O", "O", "O", "O", "O", "O", "O", "O", "O", "O", "O", "O", "O", "O", "Hf", "Hf", "Hf", "Sn", "Sn", "Sn", "Sn", "Sn", "Sn", "Sn", "Hf", "Hf", "Hf", "Sr", "Sr", "Sr", "Ca", "Ca", "Ca", "Sr", "Sr", "Sr", "Sr", "Ca", "Ca", "Ca"], "cell": [[5.684, 0.0, 0.0], [0.0, 5.684, 0.0], [-0.015184, -0.000163, 47.671554]], "positions": [[1.106225, 1.687755, 47.242464], [1.147113, 1.68603, 7.399966], [1.149704, 1.682503, 15.204458], [3.989113, 1.15597, 8.233384], [3.990629, 1.154384, 16.05096], [1.613112, 4.469364, 47.302426], [1.694887, 4.52803, 7.399966], [1.698891, 4.53047, 15.220617], [4.536887, 3.99797, 8.233384], [4.539688, 3.996476, 16.045394], [0.580132, 0.228536, 1.945426], [0.591031, 0.222314, 9.770844], [0.586261, 0.230525, 17.580018], [2.254233, 3.037803, 1.955227], [2.250969, 3.064314, 9.770844], [2.250833, 3.045702, 17.573482], [1.150625, 1.677902, 4.331712], [1.147113, 1.68603, 12.141721], [1.132146, 1.686573, 19.947471], [3.989815, 1.151265, 3.480859], [3.989113, 1.15597, 11.308304], [3.981685, 1.155998, 19.151684], [1.698103, 4.526082, 4.312441], [1.694887, 4.52803, 12.141721], [1.630116, 4.469245, 19.901011], [4.538984, 3.99335, 3.484766], [4.536887, 3.99797, 11.308304], [4.489735, 4.023375, 19.106426], [5.093805, 5.459022, 5.859874], [5.092969, 5.461686, 13.679181], [3.434028, 2.617903, 5.861042], [3.433031, 2.619686, 13.679181], [3.402175, 2.775476, 21.515887], [-0.007585, -0.012029, -0.009937], [0.0, 0.0, 7.816675], [-6.1e-05, 0.002661, 15.628736], [2.842, 2.842, 7.816675], [2.842888, 2.838298, 15.628439], [-0.001017, -2.2e-05, 3.902949], [0.0, 0.0, 11.725012], [-0.005123, -0.010095, 19.525771], [2.84358, 2.834382, 3.906088], [2.842, 2.842, 11.725012], [2.826888, 2.835864, 19.534059], [2.897498, 5.399253, 1.953437], [2.904109, 5.411824, 9.770844], [2.900073, 5.403376, 17.572401], [5.619576, 2.579098, 1.928595], [5.621891, 2.569824, 9.770844], [5.621208, 2.581381, 17.595045], [2.778076, 0.269211, 5.859754], [2.779891, 0.272176, 13.679181], [0.062627, 3.112716, 5.858705], [0.062109, 3.114176, 13.679181], [0.064268, 3.086026, 21.527882], [1.176907, 1.685406, 23.127074], [1.16257, 1.681296, 31.150347], [1.157727, 1.682364, 39.207978], [4.024971, 1.206504, 23.813673], [4.009818, 1.186534, 31.823113], [4.003053, 1.186622, 39.877569], [3.976826, 1.148113, 0.367382], [1.65942, 4.496138, 23.249452], [1.662502, 4.49734, 31.303752], [1.657719, 4.498715, 39.358847], [4.511076, 4.014513, 23.928719], [4.50975, 4.002579, 31.976519], [4.504594, 4.00328, 40.03574], [4.48907, 4.021575, 0.409084], [0.407499, 0.244377, 25.54469], [0.39608, 0.245418, 33.583732], [0.391085, 0.244043, 41.641223], [2.326234, 2.8811, 25.527931], [2.3258, 2.86461, 33.570427], [2.322124, 2.871861, 41.629294], [1.155034, 1.676814, 27.948029], [1.148795, 1.675654, 35.994166], [1.142119, 1.683366, 44.043277], [4.027889, 1.185766, 27.272968], [4.021295, 1.180154, 35.32111], [4.02072, 1.193767, 43.357225], [1.648418, 4.504564, 27.821082], [1.646352, 4.50367, 35.859817], [1.632709, 4.504875, 43.923992], [4.521714, 4.013356, 27.139533], [4.518853, 4.00817, 35.186761], [4.510008, 4.02104, 43.263637], [5.256964, 5.473174, 21.51735], [5.272506, 5.439755, 29.548083], [5.271568, 5.438406, 37.597194], [5.220978, 5.452096, 45.660834], [3.34941, 2.820244, 29.561051], [3.341848, 2.819214, 37.6105], [3.342561, 2.774693, 45.675069], [-0.001406, 0.016397, 23.529463], [-0.00584, -6.3e-05, 31.563433], [-0.011161, 0.001489, 39.619955], [2.844126, 2.850755, 23.52341], [2.83616, 2.841937, 31.563433], [2.831257, 2.843416, 39.61921], [2.822334, 2.829083, -0.008874], [-0.003702, 0.002563, 27.546246], [-0.008176, -8.8e-05, 35.590463], [-0.015606, 0.013935, 43.652192], [2.837358, 2.845845, 27.544004], [2.833824, 2.841912, 35.590463], [2.827275, 2.844635, 43.648674], [2.873722, 5.501509, 25.533209], [2.870321, 5.497101, 33.571658], [2.862822, 5.500022, 41.626751], [5.647452, 2.639142, 25.540948], [5.646379, 2.634845, 33.585711], [5.638689, 2.639287, 41.651632], [2.80604, 0.209003, 21.519525], [2.802866, 0.189716, 29.560344], [2.797327, 0.186723, 37.609269], [2.776047, 0.191358, 45.668973], [0.02666, 3.051353, 29.546209], [0.021269, 3.04898, 37.595216], [0.027775, 3.084575, 45.651858]]}}, "run_times": ["r²SCAN relaxation of a strained layer in the DFT code, 4 runs (20 atoms): 60 to 154 s each on 16 vCPUs (Intel Xeon).", "r²SCAN bands and permittivity of a strained layer in the DFT code, 2 runs (20 atoms): 200 to 230 s each on 16 vCPUs (Intel Xeon).", "r²SCAN, HSE06, dielectric-dependent hybrid and spin–orbit levels of a strained layer in the DFT code, 2 runs (20 atoms): 213 to 400 s each on 16 vCPUs (Intel Xeon).", "r²SCAN relaxation of the superlattice (120 atoms): 310 s on 16 vCPUs (Intel Xeon)."]}